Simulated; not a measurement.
{"formula": "Ba2UO2(PO4)2", "space_group": "C2/m", "property": "lattice thermal conductivity", "of": {"temperature_K": 300}, "method": {"name": "harmonic phonons by finite displacements in r²SCAN", "program": "Our DFT code for the forces and phonopy 4.13 for the interpolation, with our own scripts for the force constants and sums", "known_error": "In our tests of r²SCAN, 11 of 136 crystals with a measured structure had an imaginary mode, and in 7 crystals whose lowest mode was at 20i to 73i cm⁻¹, VASP's lay within 9 cm⁻¹ of it."}, "notes": ["Wavevectors q are in the reciprocal axes of the conventional cell.", "The vibrations are calculated without spin–orbit coupling, which can shift them with such heavy atoms.", "The remaining notes are on the crystal's structure and ground state.", "A real form can lie above another if it is made at high pressure or temperature. DFT can also misrank two forms, as r²SCAN puts rutile above anatase, and hcp Co above bcc.", "Where empty 5f levels set the gap, that in r²SCAN can be far narrower than a hybrid functional's, and we haven't tested it against measurement.", "With spin–orbit coupling a gap in r²SCAN is usually too narrow, so it needn't be nearer the real one than the gap without."], "caution": "The crystal's structure or ground state is in some doubt; see the notes after the results.", "structure": {"cell": {"a": 12.634, "b": 5.457, "c": 7.004, "beta": 103.1}, "sites": [["Ba", "4i", 0.3382, 0, 0.2942], ["U", "2a", 0, 0, 0], ["P", "4i", 0.3518, 0, 0.7758], ["O", "4i", 0.0302, 0, 0.7625], ["O", "4i", 0.244, 0, 0.6264], ["O", "4i", 0.4486, 0, 0.6811], ["O", "8j", 0.1425, 0.2733, 0.0845]], "relaxed_in": "r²SCAN", "starting_structure": "a measured one from the Crystallography Open Database"}, "values": {"conductivity_W_per_m_K": null}, "ground_state": {"method": "r²SCAN", "program": "our DFT code", "energy_above_hull_meV_per_atom": 6, "magnetic_order": "none"}, "notes_on_the_results": {"notes": ["No conductivity was calculated, since the Boltzmann equation needs every phonon to be real.", "There are imaginary modes at 1 of the 6 wavevectors that were calculated. The lowest calculated mode is 17i cm⁻¹ at the zone-boundary point q = (1, 0, 0). It has 64% of its kinetic energy on Ba and 34% on O, and moves the atoms mostly along b. O moves furthest. So the crystal would probably distort at 0 K, unless zero-point motion prevents it. Heat can make such a structure stable, which harmonic phonons can't show.", "The remaining notes are on the crystal's structure and ground state.", "The crystal lies 6 meV per atom above another structure of this formula, a measured one (COD 4340351) in space group P-1."]}, "run_times": {"this_property": ["Our DFT code, r²SCAN single point (15 atoms, 120 k-points): 30 s on 4 vCPUs (AMD EPYC).", "Our DFT code, r²SCAN single point, 123 runs: from 10 s (15 atoms, 120 k-points) to 34 s (30 atoms, 60 k-points) on 16 vCPUs (AMD EPYC), summing to 43 min.", "Our DFT code, r²SCAN DFPT permittivity and Born charges with their ground state (15 atoms, 72 k-points, 288-point k-mesh for the field's response in a reduced basis, 480-point k-mesh for the sum of the electric susceptibility): 3.6 min on 16 vCPUs (AMD EPYC).", "phonopy, phonon spectrum and thermal properties from given force constants (15 atoms): 6 s on 4 vCPUs (AMD EPYC).", "phonopy, phonon density of states from given force constants (15 atoms): 3 s on 4 vCPUs (AMD EPYC).", "Together these used 13 vCPU-hours."]}}